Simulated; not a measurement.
{"formula": "Rb3Y2PaS6", "space_group": "C2/m", "property": "altermagnetism and spin splitting", "method": {"name": "r²SCAN+rVV10", "program": "dft", "known_error": "Its classing of a given order agreed with a second analysis for all 137 antiferromagnets in our tests, so it is as sure as the calculated order and structure."}, "notes": ["The values leave out spin–orbit coupling.", "The remaining notes are on the crystal's structure and ground state.", "Few compounds of Pa have been made, so a missing competing phase is likelier than usual.", "A partly filled 5f shell has several states in r²SCAN, and a calculation can end in one that is up to 0.1 eV per atom above the lowest, with another gap and another ranking of the magnetic orders.", "The moments on protactinium are the spins alone, without the orbital moment, which opposes the spin and is usually as large or larger. The real moments on protactinium, and their order, may be quite different, or they may vanish.", "r²SCAN puts the filled 5f levels of protactinium too high and the empty ones too low, which can close a gap.", "r²SCAN+rVV10 can give a metal moments that are too large, or that the real one lacks, and can choose the wrong order."], "structure": {"cell": {"a": 7.013, "b": 12.146, "c": 7.979, "beta": 107.04}, "sites": [["Rb", "2a", 0, 0, 0], ["Rb", "4g", 0, 0.3326, 0], ["Y", "4h", 0, 0.1665, 0.5], ["Pa", "2d", 0, 0.5, 0.5], ["S", "4i", 0.2325, 0, 0.6968], ["S", "8j", 0.2321, 0.3334, 0.6964]], "relaxed_in": "r²SCAN+rVV10", "starting_structure": "a calculated one from the Alexandria database"}, "values": {"is_altermagnet": false, "largest_spin_moment_within_a_sphere_μB": 1.05}, "ground_state": {"method": "r²SCAN+rVV10", "program": "dft", "energy_above_hull_meV_per_atom": 35, "magnetic_order": "antiferromagnetic"}, "notes_on_the_results": {"notes": ["In the calculated order, spins are parallel out to 7.01 Å, and opposed in all of the Pa–Pa pairs at 7.98 Å and in all at 8.95 Å. The real crystal's pattern can be another.", "It isn't an altermagnet, since a translation takes one spin's atoms to the other's, which makes the two spins' bands the same at every k-point. None of the orders that were searched is one."]}}